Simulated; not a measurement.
{"formula": "CsCr5Se8", "space_group": "C2/m", "property": "magnetic ground state among collinear orders", "method": {"name": "r²SCAN", "program": "dft", "known_error": "On insulators without a U in our tests, it told rightly whether a magnet has a net moment or is an antiferromagnet in 124 of 135, missed measured ordered moments by 0.4 μB on average, and gave an order to 9 of 22 that really have none. Its competing phases and elements may have used one too. Put on one zero, their energies agreed within 0.13 meV per atom in nine of ten, but about one magnetic run in fifty ended in another state."}, "notes": ["The moments are spins alone, and a site's is that within a sphere whose radius is about 0.4 of its atom's shortest bond.", "A label such as Cr1 counts that element's sites, in the structure's order."], "caution": "Some of these results are doubtful; see the notes after them.", "values": {"magnetic_order": "ferromagnetic", "kind_of_order_is_decided_in_this_method": false, "net_moment_μB_per_formula_unit": 15.0, "magnetisation_T": 0.56, "site_moments_μB": {"Cr1": 2.93, "Cr2": 2.94, "Cr3": 2.96, "Se1": -0.12, "Se2": -0.09, "Se3": -0.16, "Se4": -0.12}, "list_of_orders": [{"order": "parallel spins", "energy_meV_per_magnetic_atom": 0}, {"order": "spins opposed in all of the Cr2–Cr3 pairs at 3.15 Å, all of the Cr2–Cr2 pairs at 3.84 Å, all of the Cr1–Cr3 pairs at 4.69 Å and all of the Cr2–Cr3 pairs at 4.86 Å", "energy_meV_per_magnetic_atom": 4.8}, {"order": "spins opposed in none of the Cr2–Cr3 pairs at 3.15 Å, all of the Cr2–Cr2 pairs at 3.84 Å, none of the Cr1–Cr3 pairs at 4.69 Å and none of the Cr2–Cr3 pairs at 4.86 Å", "energy_meV_per_magnetic_atom": 7.4}]}, "structure": {"cell": {"a": 19.04, "b": 3.693, "c": 9.236, "beta": 104.82}, "sites": [["Cs", "2a", 0, 0, 0], ["Cr", "2d", 0, 0.5, 0.5], ["Cr", "4i", 0.1596, 0, 0.4812], ["Cr", "4i", 0.2049, 0, 0.8342], ["Se", "4i", 0.0758, 0, 0.6515], ["Se", "4i", 0.2608, 0, 0.3422], ["Se", "4i", 0.3279, 0, 0.0123], ["Se", "4i", 0.4122, 0, 0.6656]], "relaxed_in": "r²SCAN", "starting_structure": "a calculated one from the Materials Project"}, "ground_state": {"method": "r²SCAN", "program": "dft", "energy_above_hull_meV_per_atom": 0}, "notes_on_the_results": {"notes": ["By their coarse meshes of k-points, the list's energies can be several meV off.", "The magnetic order is undecided, since the lowest states are too close to rank with confidence. One of them has opposed spins and no net moment, and the values are for another.", "This is the lowest state found from 33 collinear starts. The list's distances and energies, per Cr, are from rougher runs with fewer k-points, on the structure relaxed from parallel spins. With the two compared states relaxed and with the full k-points, the best other state lies 0.9 meV per Cr higher. The gap depends on the order: in r²SCAN and on the same k-points, another state, with opposed spins and no net moment, has a gap that is 0.42 eV wider. The list leaves out further states, from +10.2 up.", "Without a U, the gap in r²SCAN of a compound with moments on an open d shell can be several times too narrow."]}}